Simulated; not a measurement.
{"formula": "CsPb2Br5", "space_group": "I4/mcm", "property": "electric field gradients and quadrupole couplings", "method": {"name": "r²SCAN+rVV10", "program": "dft", "known_error": "In our tests on 74 crystals, 83 quadrupole couplings of various elements lay typically 10% from the measured ones, and within 25% four times in five, though small ones can be far off."}, "notes": ["The gradients are for atoms at rest. Vzz is the tensor's principal value of largest size. A coupling is the size of eQVzz/h, for the isotope's tabulated quadrupole moment Q (Stone, IAEA, INDC(NDS)-0833, 2021). A site's number counts its element's sites in the structure's order.", "Spin–orbit coupling is left out, which can move the gradients at and beside Pb. In our tests it moved some heavy elements' by next to nothing, and Bi's in Bi₂Se₃ by over half.", "We haven't compared a gradient at Pb with measurement, so the known error doesn't cover it.", "The remaining notes are on the crystal's structure and ground state.", "Without spin–orbit coupling, the gap in r²SCAN+rVV10 of a halide of Tl or Pb is typically about 10% too narrow.", "With spin–orbit coupling a gap in r²SCAN+rVV10 is usually too narrow, so it needn't be nearer the real one than the gap without."], "structure": {"cell": {"a": 8.452, "c": 14.983}, "sites": [["Cs", "4a", 0, 0, 0.25], ["Pb", "8h", 0.1653, 0.6653, 0], ["Br", "4c", 0, 0, 0], ["Br", "16l", 0.1527, 0.6527, 0.3691]], "relaxed_in": "r²SCAN+rVV10", "starting_structure": "a calculated one from the Materials Project"}, "values": {"sites": {"Cs": {"Vzz_1e21_V_per_m2": 0.128, "asymmetry": 0.0, "isotope": "133Cs", "quadrupole_coupling_size_MHz": 0.011, "highest_NQR_line_MHz": 0.002}, "Pb": {"Vzz_1e21_V_per_m2": 14.6, "asymmetry": 0.73}, "Br1": {"Vzz_1e21_V_per_m2": -16.8, "asymmetry": 0.0, "Vzz_axis": "along c", "isotope": "79Br", "quadrupole_coupling_size_MHz": 125, "highest_NQR_line_MHz": 62.6}, "Br2": {"Vzz_1e21_V_per_m2": 8.6, "asymmetry": 0.52, "Vzz_axis": "towards a neighbouring Pb", "isotope": "79Br", "quadrupole_coupling_size_MHz": 64.2, "highest_NQR_line_MHz": 33.5}}}, "ground_state": {"method": "r²SCAN+rVV10", "program": "dft", "energy_above_hull_meV_per_atom": 0, "magnetic_order": "none"}, "notes_on_the_results": {"notes": ["By Löwdin's projections, Br1's p orbital along the axis of Vzz holds 1.88 electrons, and the two across it 1.75 each on average; Br2's p orbital along the axis of Vzz holds 1.74 electrons, and the two across it 1.82 each on average. These counts move charge from anions to cations, so they compare only between sites with like neighbours, and to about 0.03 electron. In our tests an imbalance of under 0.2 electron followed the gradient poorly."]}, "run_times": {"this_property": ["r²SCAN+rVV10 single point with electric field gradients (16 atoms, 75 k-points): 30 s on 4 vCPUs (Intel Xeon).", "r²SCAN+rVV10 single point (16 atoms, 75 k-points): 38 s on 4 vCPUs (Intel Xeon).", "Together these used 4.5 vCPU-minutes."]}}